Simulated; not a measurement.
{"formula": "Sc4GeTe4", "space_group": "C2/m", "property": "orbital make-up of the electronic states", "method": {"name": "r²SCAN+rVV10, with Löwdin's projections of the states", "program": "our DFT code", "known_error": "In our tests on 61 crystals, our DFT code and VASP agreed within 0.05 eV on a centre and 1 point on a share nine times in ten, but another choice of orbitals often changes a share by 10 to 60% of itself, and typically moves a centre by 0.1 eV, or by 0.3 for an early metal's d and 0.7 for a metal's p."}, "notes": ["Our DFT code projects the states on free atoms' orbitals, made orthogonal by Löwdin's method, and our own script averages over energy, so counts and shares are approximate.", "A shell's centre is the mean energy of the middle 80% of its filled states, over all its element's atoms, and its marks are the means around their 10% and 90% points. Its count includes its share of the bonds, so a formally empty shell has one too.", "Energies are from the Fermi level, and states are counted down to −17 eV. A shell may have gaps between its marks, so its centre is a mean and needn't be a level. Weight in a distant band can pull a mark far out, and the centre too.", "Densities of states are of both spins, and are converged to about 5%, except beside narrow peaks and in dips. Those at the Fermi level are averaged over about 0.1 eV, so beside a steep edge they take in its tail.", "The rest of the states lies in shells that aren't named, such as most elements' outer s, or in no orbital, as between the atoms. Most metals' empty p shells aren't projected on, so their neighbours' counts and shares take in part of that weight.", "The d shell of Sc is wide enough to take in part of the neighbours' states, so its weight in the filled states and at the Fermi level can be too high.", "These states are calculated without spin–orbit coupling, which would split Te 5p."], "structure": {"cell": {"a": 13.596, "b": 4.059, "c": 10.013, "beta": 120.19}, "sites": [["Sc", "4i", 0.1911, 0, 0.2891], ["Sc", "4i", 0.4105, 0, 0.0923], ["Ge", "2a", 0, 0, 0], ["Te", "4i", 0.1949, 0, 0.799], ["Te", "4i", 0.3987, 0, 0.5968]], "relaxed_in": "r²SCAN+rVV10", "starting_structure": "a calculated one from the Alexandria database"}, "values": {"filled_shells": {"Sc 3d": {"electrons_per_atom": 1.7, "centre_eV": -2.41, "lower_mark_eV": null, "upper_mark_eV": -1.0}, "Ge 4s": {"electrons_per_atom": 1.5, "centre_eV": -8.24, "lower_mark_eV": -8.5, "upper_mark_eV": -6.8}, "Ge 4p": {"electrons_per_atom": 3.5, "centre_eV": -1.78, "lower_mark_eV": -3.9, "upper_mark_eV": -0.9}, "Te 5s": {"electrons_per_atom": 1.8, "centre_eV": -11.33, "lower_mark_eV": -11.9, "upper_mark_eV": -9.9}, "Te 5p": {"electrons_per_atom": 4.6, "centre_eV": -2.91, "lower_mark_eV": -4.5, "upper_mark_eV": -1.4}}, "states_at_the_fermi_level_per_eV_per_atom": 0.09, "mean_states_per_eV_per_atom_in_ranges_from_the_fermi_level": {"−1.5 to 0 eV": 0.44, "−0.3 to 0 eV": 0.07, "0 to 0.3 eV": 0.13, "0 to 1.5 eV": 0.43}, "shares_at_the_fermi_level_percent": {"Sc 3d": 64, "Te 5p": 24, "Ge 4p": 8, "the rest": 4}, "states_at_the_fermi_level_per_eV_per_atom_of_its_element": {"Sc 3d": 0.13, "Ge 4s": 0.0, "Ge 4p": 0.063, "Te 5s": 0.0, "Te 5p": 0.049}}, "ground_state": {"method": "r²SCAN+rVV10", "program": "our DFT code", "energy_above_hull_meV_per_atom": 3, "magnetic_order": "none"}, "notes_on_the_results": {"notes": ["Part of Sc 3d lies far down, among the s bands, which pull its lower mark down to −6.8 eV, so that isn't given as a value.", "Within 1.5 eV of the Fermi level the density of states, per eV and atom and averaged over about 0.1 eV, is highest (1.05) at −1.25 eV. Within 1.5 eV of the Fermi level it is lowest (0.066) at −0.15 eV.", "The remaining notes are on the crystal's structure and ground state.", "Spin–orbit coupling takes the ground state's density of states at the Fermi level from 0.09 to 0.12 per eV per atom."]}, "run_times": {"this_property": ["Our DFT code, r²SCAN+rVV10 single point with density of states (9 atoms, 10×10×10 k-mesh, 18×18×18 k-mesh for the density of states): 2.1 min on 16 vCPUs (AMD EPYC)."]}}